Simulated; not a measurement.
{"formula": "Cs4KAg3F12", "space_group": "I4/mmm", "property": "magnetic ground state among collinear orders", "method": {"name": "r²SCAN", "program": "dft", "known_error": "On insulators without a U in our tests, it told rightly whether a magnet has a net moment or is an antiferromagnet in 124 of 135, missed measured ordered moments by 0.4 μB on average, and gave an order to 9 of 22 that really have none. Its competing phases and elements may have used any of our builds. Put on one zero, their energies agreed within 0.13 meV per atom in nine of ten, but about one magnetic run in fifty ended in another state."}, "notes": ["The moments are spins alone, and a site's is that within a sphere whose radius is about 0.4 of its atom's shortest bond.", "A label such as Ag2 counts that element's sites, in the structure's order."], "caution": "Some of these results are doubtful; see the notes after them.", "values": {"magnetic_order": "antiferromagnetic", "kind_of_order_is_decided_in_this_method": false, "net_moment_μB_per_formula_unit": 0.0, "site_moments_μB": {"Ag2": [0.51, -0.51], "Ag1": [0.86, -0.86], "F4": [0.16, -0.16], "F3": [0.11, -0.11], "F2": [0.15, -0.15]}, "list_of_orders": [{"order": "spins opposed in 2/3 of the Ag–Ag pairs at 4.51 Å", "energy_meV_per_magnetic_atom": -30}, {"order": "spins opposed in all of the Ag–Ag pairs at 4.51 Å (0.4 μB on Ag)", "energy_meV_per_magnetic_atom": -25}, {"order": "the ground state's order (spins opposed in 1/3 of the Ag–Ag pairs at 4.51 Å)", "energy_meV_per_magnetic_atom": -19.7}, {"order": "parallel spins (0.5 μB on Ag)", "energy_meV_per_magnetic_atom": 0}]}, "structure": {"cell": {"a": 9.127, "c": 8.903}, "sites": [["Cs", "8f", 0.25, 0.25, 0.25], ["K", "2a", 0, 0, 0], ["Ag", "2b", 0, 0, 0.5], ["Ag", "4c", 0, 0.5, 0], ["F", "4d", 0, 0.5, 0.25], ["F", "4e", 0, 0, 0.2706], ["F", "8i", 0.2772, 0, 0], ["F", "8j", 0.266, 0.5, 0]], "relaxed_in": "r²SCAN", "starting_structure": "a calculated one from the Alexandria database"}, "ground_state": {"method": "r²SCAN", "program": "dft", "energy_above_hull_meV_per_atom": 4}, "notes_on_the_results": {"notes": ["By their coarse meshes of k-points, the list's energies can be several meV off.", "The crystal's relaxation began in space group Im-3m with 20 atoms in the primitive cell, and didn't keep that symmetry.", "The magnetic order is undecided, since the states that were compared may fill their orbitals differently. The values are for the one that ends lowest. Spins are opposed in all of the Ag2–Ag2 pairs at 4.45 Å and in none of the Ag1–Ag2 pairs at 4.56 Å. The spins form alternating (001) layers, 4.5 Å apart. In the usual cubic axes of the undistorted crystal, they are (100) layers. The pairs that F bridges at over 140° are Ag–F–Ag at 4.45 Å (180°), all opposed; and Ag–F–Ag at 4.56 Å (180°), all parallel.", "This is the lowest state found from 13 collinear starts. The list's distances and energies, per Ag, are from rougher runs with fewer k-points, on the structure relaxed from parallel spins. With the two compared states relaxed and with the full k-points, this state lies 64 meV per Ag below parallel spins. The order that is lowest in the list ends 12.2 meV per Ag above this one. The list leaves out the state without moments, which lies at +20.", "This order ends lower than in the list, after a relaxation that strains the crystal by up to 1.3% and shifts atoms by up to 0.14 Å.", "The starting structure's symmetry leaves electrons in a partly filled degenerate level, which this order's lower symmetry splits. Parallel spins weren't found with it split alike, so the difference between the two isn't a coupling of spins alone.", "Without a U, the gap in r²SCAN of a compound with moments on an open d shell can be several times too narrow."]}}